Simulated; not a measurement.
{"formula": "W2Te3Se", "space_group": "Pm", "property": "lattice thermal conductivity", "of": {"temperature_K": 300}, "method": {"name": "the phonons' Boltzmann equation with three-phonon, four-phonon and isotope scattering but none by electrons, and wave-like tunnelling between branches, on forces from r²SCAN+rVV10", "program": "The DFT code, phono3py 4.13 and FourPhonon 1.3, with our own scripts for the force constants", "known_error": "In our test on six metals, against the lattice's part in published calculations that have the electrons' scattering, three came within 15% and three were about 2 to 4 times too high, and four carbides and nitrides that we checked for their high values were 4 to 9 times too high."}, "notes": ["Te and Se are ordered here on sites with like surroundings, over which a real sample may mix them at random. The conductivity is the ordered model's. Scattering by disorder is left out, so the disordered alloy's may be several times lower, above all where it mixes unlike masses.", "The conductivity is a mean over directions, for the perfect lattice as it is at 0 K, whether or not that survives to this temperature.", "The force constants were fitted to the forces in 244 randomly displaced supercells, without the long-range forces of Born charges, which need a gap.", "Across weak bonds the value is the least sure: in three layered crystals, other random supercells moved it by 11 to 24%, and the ratio of the best direction to the worst by up to 37%.", "The strongest bonds set the cubic forces' share, which says little of a loosely held atom.", "The carriers' medians are weighted by the heat that each mode carries, and that of the free path needn't be the product of the other two. These medians follow whichever modes still carry the heat, so more scattering can raise them.", "The carriers' speed along a direction is only its part that way, and the figures that name no direction are of the mean.", "Branches are counted from the lowest at each wavevector.", "The phonons' mesh has 2,079 wavevectors, and a listed mode's share of the heat is that of all its equivalent wavevectors together. The modes nearest Γ also stand for the longer waves that the mesh misses, so their shares, and those of the lowest frequencies, depend on the mesh.", "Tunnelling between branches is in the conductivity, and is left out of the shares of the heat and of the medians.", "The grains' walls are taken to scatter every phonon. The values by axis within one grain include tunnelling.", "An element's sites are numbered in the order in which the structure lists them.", "The heat capacity and the diffusivity too are the vibrations' alone.", "The supercells' electrons are smeared by 0.2 eV, which weakens any anomaly that comes from the Fermi surface.", "Wavevectors q are in the reciprocal axes of the conventional cell.", "The values leave out spin–orbit coupling."], "caution": "The crystal's structure or ground state is in some doubt; see the notes after the results.", "structure": {"cell": {"a": 6.258, "b": 3.432, "c": 7.124, "beta": 90.87}, "sites": [["W", "1a", 0, 0, 0], ["W", "1b", 0.3561, 0.5, 0.0277], ["Te", "1a", 0.2632, 0, 0.3058], ["Te", "1a", 0.6021, 0, 0.8011], ["Te", "1b", 0.752, 0.5, 0.2226], ["Se", "1b", 0.0899, 0.5, 0.7552]], "relaxed_in": "r²SCAN+rVV10", "starting_structure": "a calculated one from the Open Quantum Materials Database"}, "values": {"conductivity_W_per_m_K": 8.0, "conductivity_by_axis_W_per_m_K": {"a": 14, "b": 9.3, "c": 0.87}, "isotopically_pure_conductivity_W_per_m_K": 8.2, "conductivity_in_100_nm_grains_W_per_m_K": 4.6, "conductivity_by_axis_within_one_100_nm_grain_W_per_m_K": {"a": 7.9, "b": 5.7, "c": 0.35}, "frequency_below_which_heat_is_carried_in_100_nm_grains_cm-1": {"50%": 54, "90%": 101}, "percent_of_heat_by_the_lowest_three_branches_in_100_nm_grains": 78, "lattice_thermal_diffusivity_mm2_per_s": 5.2, "isochoric_heat_capacity_MJ_per_m3_K": 1.55, "heat_carriers": {"median_free_path_nm": 65, "median_speed_km_per_s": 2.1, "median_lifetime_ps": 23, "percent_of_heat_capacity_that_carries_half_the_heat": 2.5}, "heat_carriers_along_the_best_direction": {"median_speed_km_per_s": 2.1, "median_lifetime_ps": 22, "percent_of_heat_capacity_that_carries_half_the_heat": 1.4}, "heat_carriers_along_the_worst_direction": {"median_speed_km_per_s": 0.9, "median_lifetime_ps": 110, "percent_of_heat_capacity_that_carries_half_the_heat": 0.07}, "frequency_below_which_heat_is_carried_cm-1": {"50%": 43, "90%": 89}, "percent_of_heat_by_frequency_cm-1": {"0 to 20": 15, "20 to 40": 31, "40 to 60": 22, "60 to 80": 17, "80 to 100": 9, "100 to 120": 2, "over 120": 4}, "percent_of_heat_by_branch": {"1": 28, "2": 21, "3": 36, "4": 5, "5": 5, "6": 1, "7 to 18": 4}, "modes_that_carry_the_most_heat": [{"branch": 3, "at": "q = (1/11, 0, 0)", "equivalent_wavevectors": 2, "frequency_cm-1": 22, "speed_km_per_s": 4.4, "lifetime_ps": 97, "percent_of_heat": 1.2}, {"branch": 3, "at": "q = (1/11, 0, −1/9)", "equivalent_wavevectors": 2, "frequency_cm-1": 22, "speed_km_per_s": 4.3, "lifetime_ps": 110, "percent_of_heat": 1.2}, {"branch": 2, "at": "q = (0, 1/21, 1/9)", "equivalent_wavevectors": 4, "frequency_cm-1": 13, "speed_km_per_s": 2.5, "lifetime_ps": 170, "percent_of_heat": 1.2}, {"branch": 3, "at": "q = (1/11, 1/21, 0)", "equivalent_wavevectors": 4, "frequency_cm-1": 28, "speed_km_per_s": 4.2, "lifetime_ps": 59, "percent_of_heat": 1.1}, {"branch": 3, "at": "q = (1/11, 1/21, 1/9)", "equivalent_wavevectors": 4, "frequency_cm-1": 28, "speed_km_per_s": 4.1, "lifetime_ps": 57, "percent_of_heat": 0.9}, {"branch": 3, "at": "q = (0, 0, 1/9)", "equivalent_wavevectors": 2, "frequency_cm-1": 9, "speed_km_per_s": 1.7, "lifetime_ps": 470, "percent_of_heat": 0.9}, {"branch": 3, "at": "q = (0, 1/21, 1/9)", "equivalent_wavevectors": 4, "frequency_cm-1": 19, "speed_km_per_s": 3.5, "lifetime_ps": 67, "percent_of_heat": 0.9}, {"branch": 3, "at": "q = (1/11, 1/21, −1/9)", "equivalent_wavevectors": 4, "frequency_cm-1": 30, "speed_km_per_s": 4.1, "lifetime_ps": 55, "percent_of_heat": 0.9}], "heat_capacity_weighted_anharmonic_linewidth_percent_of_frequency": 0.68, "cubic_forces_at_classical_thermal_displacements_percent_of_harmonic": 14, "four_phonon_percent_of_heat_carrying_phonons_scattering": 2, "tunnelling_percent_of_conductivity": 1}, "ground_state": {"method": "r²SCAN+rVV10", "program": "dft", "energy_above_hull_meV_per_atom": 17, "magnetic_order": "none"}, "notes_on_the_results": {"notes": ["In r²SCAN+rVV10 the crystal has no gap, or one of under 0.1 eV. Heat that electrons carry, which is most of a good metal's, is left out, and so is their scattering of phonons. In our test, InAs, InSb and black phosphorus, whose calculated gaps are under 0.1 eV, came within 13% of their measured conductivities. Cu, TiC and θ-TaN came within 15% of the lattice's part in published calculations that have that scattering, but W was 4 times as high. Al was about 2 to 3.5 times as high as published even without it. TiN, HfN, TaC and NbC, which were checked for their high values, were 4 to 9 times as high as published lattice parts.", "The conductivity would be 2% higher without four-phonon scattering, and 5% lower in the relaxation-time approximation.", "Our own correction for the longest sound waves, which phono3py's mesh samples poorly, gives 6% of the conductivity.", "By the fitted force constants, the lowest optical mode at Γ is 96 cm⁻¹, with 56% of its kinetic energy on Te (49% on Te1), 23% on W (13% on W1 and 11% on W2) and 21% on Se; and the lowest mode of the waves that double the cell, at q = (0, 0, 1/2), is 14 cm⁻¹, moving the atoms mostly along b, with 47% of its kinetic energy on Te (16% on Te2 and 16% on Te3) and 44% on W (22% on W1 and 22% on W2). Under 40 cm⁻¹ the fit can be off by tens of cm⁻¹, and can hide a weak instability. A mode can be low because its atoms are heavy, so these shares needn't show which atom is held most loosely.", "A separate calculation of its harmonic spectrum, by frozen waves, found no imaginary mode at its own wavevectors.", "The remaining notes are on the crystal's structure and ground state.", "Learned potentials relaxed some other structures of this formula and put them higher, and DFT didn't calculate them, so one may still be lower."]}, "run_times": {"this_property": ["Drawing of randomly displaced supercells: 1 s on 4 vCPUs (Intel Xeon).", "r²SCAN+rVV10 single point, 248 runs: from 10 s (18 atoms, 48 k-points) to 47 s (30 atoms, 4×4×4 k-mesh) on 16 vCPUs (AMD EPYC), summing to 78 min.", "phono3py and FourPhonon, phonon Boltzmann transport with three-phonon scattering and randomly sampled four-phonon processes, after a fit of force constants to given forces (6 atoms, 2,079 three-phonon q-points): 4.8 min on 16 vCPUs (Intel Xeon).", "Together these used 22 vCPU-hours."]}}